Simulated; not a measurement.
{"formula": "Sc2Se2S", "space_group": "C2/m", "property": "point defect", "of": {"defect": "Sc vacancy", "site": ["Sc", "2d", 0, 0.5, 0.5]}, "method": {"name": "HSE06 supercell at one k-point, with the atoms held where r²SCAN left them after a search in PBEsol, and corrected for its size", "program": "VASP 6.6.1, with our DFT code for the band gap and the permittivities, and pydefect 0.10.1 for the correction"}, "notes": ["At a charge of −1 or above, the vacancy's holes can bond the anions around it in many ways. So further starting structures brought those anions together, or moved one towards the empty site. The most promising new structures, if any, were also relaxed in r²SCAN, and count where it finds them clearly lower. A still lower one isn't ruled out.", "Only the nearest neighbours are listed, so longer bonds may be left out."], "values": {"host_band_gap_eV": 1.53, "stable_charges": [1, -1, -3], "transition_levels": [{"charges": "+1/-1", "above_valence_band_eV": 0.38, "below_conduction_band_eV": 1.15}, {"charges": "-1/-3", "above_valence_band_eV": 0.41, "below_conduction_band_eV": 1.12}]}, "structure": {"cell": {"a": 6.524, "b": 11.458, "c": 6.487, "beta": 107.19}, "sites": [["Sc", "2a", 0, 0, 0], ["Sc", "2d", 0, 0.5, 0.5], ["Sc", "4g", 0, 0.3376, 0], ["Se", "8j", 0.2422, 0.164, 0.252], ["S", "4i", 0.2746, 0, 0.7685]], "relaxed_in": "r²SCAN", "starting_structure": "a calculated one, made by putting other elements into a structure from the Materials Project or the Crystallography Open Database and relaxing it with the learned potential PET-OMat"}, "ground_state": {"method": "r²SCAN", "program": "our DFT code", "energy_above_hull_meV_per_atom": 8, "magnetic_order": "none"}, "notes_on_the_results": {"notes": ["Charges from +1 to −3 were calculated, in a supercell of 50 atoms whose images lie 10.5 Å apart. There, at one mean-value k-point, away from Γ, VASP relaxed 28 defect structures with PBEsol, and then, with r²SCAN, the best at each charge that the defect held. A relaxation stops, often at its first step in the second functional, once it is predicted to gain under 4 meV more in the first or 8 meV in the second, and that gain is counted. One that runs out of steps may have up to 50 meV left. The size correction (after Kumagai and Oba) uses a static permittivity of 21 to 25 by axis. Of three sites it is on the one that is lowest at a charge of −3, by 0.70 and 0.81 eV in PBEsol. Its other charges were started only there, and on another site its levels may differ.", "VASP then ran HSE06 on four of the defect's structures and on the perfect cell, with the atoms held. Those are the states that were stable in r²SCAN or might become so, and the hybrid hasn't tested any other charge. The valence-band top is the perfect cell's highest level, moved by r²SCAN's step from its k-point to the true top, and the gap of 1.5 eV is HSE06's by our DFT code.", "As the Fermi level rises through the gap, the defect's charge goes from +1 to −1, then −3. (+1/−1) lies 0.38 eV above the valence-band top and 1.15 eV below the conduction-band bottom. It takes more than one electron at once (negative U), and there the charge 0 lies 0.31 eV higher. (−1/−3) lies 0.41 eV above the valence-band top and 1.12 eV below the conduction-band bottom. It takes more than one electron at once (negative U), and there the charge −2 lies 0.30 eV higher by a hydrogen-like estimate.", "Counting from the valence-band top, the study from r²SCAN's energies, in the same gap, has (+1/−3) at 0.27 eV.", "At a charge of −3, its 2 nearest S (at first 2.59 Å away) move about 0.1 Å outwards, and its 4 nearest Se (at first 2.71 Å away) move about 0.1 Å outwards. At a charge of −1, its 2 nearest S (at first 2.59 Å away) move by 0.1 to 0.7 Å inwards, and its 4 nearest Se (at first 2.71 Å away) move by up to 0.2 Å outwards and 0.6 Å inwards, and one S and one Se have formed a bond of 2.26 Å. At a charge of +1, one Se atom nearby moves 2.2 Å, into the empty site, and then has 1 S at 2.26 Å and 1 Se at 2.47 Å.", "The remaining notes are on the crystal's structure and ground state.", "At its size, the gap in r²SCAN is typically 20 to 40% too narrow, by our tests, and can be under half the real one."], "on_the_method": {"known_error": "This sort of defect wasn't checked systematically, but donors' levels deeper than 0.1 eV were 0.3 eV from measured ones on average, and anion vacancies' 0.5 eV."}}, "run_times": {"this_property": ["Our DFT code, r²SCAN single point (10 atoms, 36 k-points): 5 s on 4 vCPUs (AMD EPYC 9R45).", "Our DFT code, HSE06 single point with band energies (10 atoms, 80 k-points, bands at 2 k-points): 2.6 min on 16 vCPUs (Intel Xeon).", "Our DFT code, r²SCAN single point with band energies (10 atoms, 100 k-points, bands at 4 k-points): 13 s on 4 vCPUs (Intel Xeon 6975P-C).", "Our DFT code, r²SCAN DFPT Γ-point phonons, permittivity and Born charges with their ground state (10 atoms, 80 k-points, further k-points of its own for the field's response): 3.5 min on 4 vCPUs (Intel Xeon Gold 6455B).", "pydefect, finite-size charge corrections, 35 runs: 2 to 5 s each on 4 vCPUs, summing to 2.1 min.", "Its runs, timed or not, include those on the perfect crystal, and the semilocal search for the defect's structures."]}}